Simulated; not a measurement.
{"formula": "Cr3AlC", "space_group": "Pm-3m", "property": "plasma frequency and Fermi velocity", "method": {"name": "r²SCAN", "program": "The DFT code and BoltzTraP2 26.3.1", "known_error": "In our tests on 28 metals, its plasma frequencies missed the measured ones by 13% in the median and were mostly too high, most of all in the magnets Fe and FeSn, at 1.7 and 2.6 times the measured."}, "notes": ["BoltzTraP2 interpolated the bands from 140 irreducible k-points. The sums over the Fermi surface are at 300 K, without spin–orbit coupling. The plasma frequency is Drude's, unscreened. All electrons are taken to have one mean free path λ, which isn't calculated. Correlations that make electrons heavier are left out.", "These are the figures of the magnetic order that is given, and can change much with that order.", "The remaining notes are on the crystal's structure and ground state.", "r²SCAN puts the magnetic metals Cr, Fe and Co too low in energy beside many of their compounds, so one that has been made can seem unstable, most of all where that element is among its competing phases.", "r²SCAN can give a metal moments that are too large, or that the real one lacks, and can choose the wrong order."], "values": {"plasma_frequency_eV": 3.05, "rms_fermi_velocity_1e5_m_per_s": 3.34, "resistivity_times_mean_free_path_1e-16_ohm_m2": 17.9, "spin_polarisation_of_current_percent": -46}, "structure": {"cell": {"a": 3.945}, "sites": [["Cr", "3c", 0, 0.5, 0.5], ["Al", "1a", 0, 0, 0], ["C", "1b", 0.5, 0.5, 0.5]], "relaxed_in": "r²SCAN", "starting_structure": "a calculated one from the Alexandria database"}, "ground_state": {"method": "r²SCAN", "program": "dft", "energy_above_hull_meV_per_atom": 86, "magnetic_order": "ferromagnetic"}, "notes_on_the_results": {"notes": ["The mean plasma frequency is 1.58 eV for the majority spin and 2.61 eV for the minority spin, which add in squares. In these sums the two spins have 0.15 and 0.24 states per eV and atom, with root-mean-square velocities of 2.83 and 3.62 × 10⁵ m/s. With one relaxation time, the current's spin polarisation is 46%, in favour of the minority spin."]}, "run_times": {"this_property": ["r²SCAN single point with band energies, 2 runs (5 atoms, 2,048 k-points, spin-polarised): 12 s (bands at 60 k-points) and 15 s (bands at 140 k-points) on 4 vCPUs (AMD EPYC).", "r²SCAN single point with band energies (5 atoms, 2,048 k-points, bands at 320 k-points, spin-polarised): 10 s on 16 vCPUs (AMD EPYC).", "BoltzTraP2, band interpolation and Boltzmann transport, 2 runs (5 atoms, 5 bands): 6 s (60 irreducible k-points) and 6 s (140 irreducible k-points) on 4 vCPUs (AMD EPYC).", "Together these used 5.3 vCPU-minutes."]}}